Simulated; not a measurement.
{"formula": "Ni7Ge", "space_group": "Fm-3m", "property": "magnetic ground state among collinear orders", "method": {"name": "r²SCAN", "program": "dft", "known_error": "On metals of V to Ni other than oxides and halides in our tests, it told rightly whether a magnet has a net moment or is an antiferromagnet in 82 of 96, made strong magnets' net moments 14% too large on average, and gave moments to 13 of 22 that have no magnetic order. Its competing phases and elements may have used one too. Put on one zero, their energies agreed within 0.13 meV per atom in nine of ten, but about one magnetic run in fifty ended in another state."}, "notes": ["The moments are spins alone, and a site's is that within a sphere whose radius is about 0.4 of its atom's shortest bond.", "A label such as Ni1 counts that element's sites, in the structure's order.", "Moments that are too large can reverse the polarisation's sign, as they do in iron.", "In our tests r²SCAN made most magnetic metals' net moments too large, a few by over half. A weak moment can be several times too large, and even a large one may not be real."], "caution": "Some of these results are doubtful; see the notes after them.", "structure": {"cell": {"a": 7.02}, "sites": [["Ni", "4a", 0, 0, 0], ["Ni", "24d", 0, 0.25, 0.25], ["Ge", "4b", 0.5, 0.5, 0.5]], "relaxed_in": "r²SCAN", "starting_structure": "a calculated one from the Alexandria database"}, "values": {"magnetic_order": "ferromagnetic", "kind_of_order_is_decided_in_this_method": true, "net_moment_μB_per_formula_unit": 3.79, "magnetisation_T": 0.51, "site_moments_μB": {"Ni1": 0.88, "Ni2": 0.55}, "spin_polarisation_at_fermi_level_percent": -68, "list_of_orders": [{"order": "parallel spins", "energy_meV_per_magnetic_atom": 0}, {"order": "spins opposed in 1/4 of the Ni1–Ni2 pairs at 2.48 Å and half of the Ni2–Ni2 pairs at 3.51 Å (0.2 to 0.7 μB on Ni)", "energy_meV_per_magnetic_atom": 33}, {"order": "spins opposed in 1/3 of the Ni1–Ni2 pairs at 2.48 Å and 1/3 of the Ni2–Ni2 pairs at 3.51 Å (0.2 to 0.7 μB on Ni)", "energy_meV_per_magnetic_atom": 44}]}, "ground_state": {"method": "r²SCAN", "program": "dft", "energy_above_hull_meV_per_atom": 21}, "notes_on_the_results": {"notes": ["By their coarse meshes of k-points, the list's energies can be several meV off.", "The polarisation is averaged over about 0.1 eV, and is negative since it favours the minority spin.", "This is the lowest state found from 11 collinear starts. The list's distances and energies, per Ni, are from rougher runs with fewer k-points, on the structure relaxed from parallel spins. With the two compared states relaxed and with the full k-points, the best other state lies 33 meV per Ni higher. The list leaves out further states, from +45 up."]}}